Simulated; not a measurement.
{"film": "amorphous In–Ga–Zn oxide (In:Ga:Zn = 3:1:2)", "defect": "two H in an oxygen vacancy", "series": "Pairs of H in oxygen vacancies in amorphous In–Ga–Zn oxide (In:Ga:Zn = 3:1:2), from site to site", "method": "Plane-wave PAW DFT in our DFT code, at the one k-point (¼, ¼, ¼) and at the film's own fixed lattice. r²SCAN found the structures, with the middle of a smooth cutoff at 330 eV in the searches and then at 540 eV. HSE06, DD-PBE0 and HISS are single points at those structures, at 510 eV. DD-PBE0 has 1/ε∞ = 0.26 of exact exchange, by the film's calculated ε∞, and HISS is a double range-separated hybrid. An even number of electrons was relaxed without spin, and then tested for a lower magnetic state in r²SCAN, but in the hybrids only at saddles with a narrow gap. \"HSE06, relaxed\" is no single point, but has each structure converged again in HSE06. At each charge DFT relaxed starting structures about the site, and for a full shell that stayed there a learned potential proposed more. The lowest form at the site was taken, which needn't be the lowest in the cell. Where hops were searched, it then settled, step by step, into any lower minimum that it reaches with its electrons kept, either over less than 0.2 eV or, if that minimum is no hop away, by a way no higher than its lowest hop. Values are for the settled form unless they say otherwise. At charge 0 only forms with both H on metals were searched, and others may lie lower. At +2, which was searched less widely, the pair is H₂, or one H on metal with a hydroxyl near it. A formation energy has the Fermi level at the conduction edge, counts O from ½O₂ and H from ½H₂ at rest, and has Kumagai and Oba's correction for a charge's images. A level (q/q′) is the Fermi level at which those charges tie. Levels are counted from the same method's conduction edge in the perfect cell, with its atoms at rest, so a negative one is in the gap and a positive one in the band. That edge is at Γ, from a 2×2×2 mesh. Electrons that spread over more than a quarter of the atoms are the band's, and give no value. Atoms' shares and charges, lengths and harmonic wavenumbers are r²SCAN's. A free energy adds the ideal gas and three modes for each atom that comes or goes, and no other change in the film's vibrations or edges. To see whether the glass itself had relaxed, each full shell's form was undone, with any missing O put back in the best of up to 25 holes. A form one hop away wasn't, and may include such a gain. It's the end of one of the lowest few hops, and others may end lower. In, Ga and Zn count as bonded to O within 2.65, 2.35 and 2.5 Å, and to H within 2.45, 2.2 and 2.25. A bond to O is broken or made if it passes that by 0.15 Å on both sides. Coordinates are in Å from the O, the vacant site, the H or the middle of two H.", "film's_making": "The film is modelled by 7 cubic, periodic and stoichiometric cells of 168 atoms, with no surface and no hydrogen of their own. A learned potential cooled each from a melt, at 10 K/ps from 1,900 to 700 K, at no pressure. 1 more of this film's cells was dropped for beginning to crystallise. r²SCAN relaxed the cells to zero pressure, though a cube keeps a shear stress of about 1 GPa, and aged them: it put a vacancy (neutral, and +2) or a proton at each O, or a hydride beside each metal atom, relaxed, undid that and relaxed again, and kept any form that was over 0.04 eV lower with no O–O or metal–metal bond. A wider search can still find lower ones. A sputtered or ALD film isn't made so, and its structure may differ.", "known_errors": "At 34 sites r²SCAN's search was repeated with twice the effort and another seed. Of their 60 forms, 49 kept their energy within 0.05 eV. Seven came out lower, by up to 0.4 eV (about 30% of r²SCAN's gap), and four higher, by up to 0.75. Forms in five compositions were relaxed again in cells eight times as large, in r²SCAN at the lower cutoff and with no new search. Some bare vacancies then gave their electrons to the band, and fell by 0.4 to 1.5 eV (30% of r²SCAN's gap or more), so the small cell can hold forms that a film wouldn't. They were all three neutral ones whose filled level lay within 0.3 eV of the conduction edge, three of 13 from there to 0.7, and seven of nine at +1 within 0.6, but none of 13 deeper forms. With electrons kept at the defect, 39 levels moved by 0.05 eV (root mean square; 4% of that gap), and 81 formation energies by 0.06, but 20 others, in which more than five atoms move over 0.5 Å, by 0.18 (15%). At the same structures, 16 r²SCAN levels differed in VASP by 0.04 eV, and 40 formation energies by 0.07 (root mean squares; 3 and 5% of the gap). From each method's conduction edge, 29 levels lay on average 0.57 eV higher in r²SCAN than in the RPA with G₀W₀'s edge, and 0.40 higher in HSE06 (19 and 14% of G₀W₀'s gap). DD-PBE0's and HISS's differed from the RPA's by 2 and 5% of it (root mean squares), though their gaps are 17% wider.", "lab_check": "We found no measured thermodynamic level or formation energy of this defect in an amorphous film, so those and their trends with composition are unchecked. HSE06's gap of amorphous InGaZnO₄ is 21% under measured ones, and DD-PBE0's and HISS's are 8 to 9% over.", "cell": {"atoms": "In36 Ga12 Zn24 O96", "side_Å": 12.93, "film's_density_g/cm³": 6.19}, "site": "cell 4, site 73 (In2GaZn), an O that was chosen at random, apart from its cell's others, but its defect then led to a lower form of the cell, in which it needn't be a typical one", "that_O_in_the_perfect_film": {"its_metals_(and_how_many_O_each_has)": "Ga at 1.99 Å (5 O), Zn at 2.05 Å (4 O), In at 2.11 Å (5 O), In at 2.15 Å (6 O)", "Bader_charge_e": -1.3, "electron's_potential_energy_over_the_mean_at_O_eV": -0.29, "atoms_within_3.5_Å_xyz": "O 0.00 0.00 0.00; Ga -0.98 0.83 1.52; Zn -0.92 -1.82 -0.25; In 2.09 0.28 0.08; In -1.17 0.84 -1.60; O -2.46 0.93 0.30; O -0.45 -0.59 2.68; O 0.05 2.37 1.52; O -2.05 -1.19 -1.73; O 0.36 2.60 -1.74; O 0.32 -3.19 -0.13; O 2.76 -1.66 0.08; O 2.40 0.30 2.19; Ga 0.68 3.20 -0.02; O -0.15 0.24 -3.28; O 2.78 0.29 -1.94; O -2.51 -2.23 0.94"}, "cell's_gap_eV": {"r²SCAN": 1.07, "HSE06": 2.16, "DD-PBE0": 2.95, "HISS": 3.05, "HSE06, relaxed": 2.19}, "calculated_static_permittivity_in_the_correction": 13.9, "charges": [{"charge": "+2", "starting_structures": "31, of which 1 went to another place or bonding", "hydrogen_is": "one H on metal and a hydroxyl", "hydrogen": [{"nearest_O_Å": 2.756, "its_metals": "In at 1.84 Å (4 O), In at 2.04 Å (5 O)", "other_H_Å": 2.61, "Bader_charge_e": -0.47}, {"nearest_O_Å": 0.999, "next_O_Å": 1.62, "between_those_O_Å": 2.61, "nearest_O's_metals": "In at 2.20 Å (6 O), In at 2.20 Å (4 O), In at 2.25 Å (6 O)", "other_H_Å": 2.61, "Bader_charge_e": 0.63}], "from_the_chosen_site_Å": 1.35, "film's_change": {"furthest_move": "Zn by 0.89 Å", "move_over_0.5_Å": "1 Zn and 1 O", "bonds_made": "1 Ga–O and 1 Zn–O"}, "H's_wavenumbers_cm⁻¹": [3027, 1479, 1160, 1000, 837, 681], "formation_energy_eV": {"r²SCAN": 1.91, "HSE06": 2.03, "DD-PBE0": 2.71, "HISS": 2.94, "HSE06, relaxed": 2.1}, "of_which_the_images'_correction_in_r²SCAN_eV": 0.39, "to_add_for_a_free_energy_eV": {"for its O, against 0.2 bar of O₂": {"100 °C": -0.4}, "for its H, against 0.05 bar of H₂": {"100 °C": 0.74}, "note": "Those two gases can't be in equilibrium together. In H₂, water sets a far lower potential for O, which wasn't calculated."}}, {"charge": "+1", "starting_structures": "2, of which 1 gave electrons to the conduction band", "hydrogen_is": "two H on metals", "hydrogen": [{"nearest_O_Å": 2.753, "its_metals": "In at 1.86 Å (4 O), In at 2.01 Å (5 O)", "other_H_Å": 2.78, "Bader_charge_e": -0.47}, {"nearest_O_Å": 2.343, "its_metals": "Zn at 1.69 Å (3 O), Zn at 1.96 Å (4 O)", "other_H_Å": 2.78, "Bader_charge_e": -0.17}], "from_the_chosen_site_Å": 1.41, "film's_change": {"furthest_move": "O by 0.92 Å", "move_over_0.5_Å": "2 O and 1 Zn", "bonds_broken": "1 In–O, 1 Ga–O and 2 Zn–O", "bonds_made": "1 In–O and 1 Zn–O"}, "formation_energy_eV": {"r²SCAN": 4.94, "HSE06": 5.27, "DD-PBE0": 5.63, "HISS": 5.97, "HSE06, relaxed": 5.26}, "of_which_the_images'_correction_in_r²SCAN_eV": 0.09}, {"charge": "0", "starting_structures": "39, of which 2 went to another place or bonding", "hydrogen_is": "two H on metals", "hydrogen": [{"nearest_O_Å": 2.755, "its_metals": "In at 1.86 Å (4 O), In at 2.02 Å (5 O)", "other_H_Å": 4.197, "Bader_charge_e": -0.48}, {"nearest_O_Å": 2.46, "its_metals": "Ga at 1.66 Å (4 O), Zn at 1.70 Å (4 O)", "other_H_Å": 4.197, "Bader_charge_e": -0.44}], "from_the_chosen_site_Å": 2.15, "film's_change": {"furthest_move": "O by 1.48 Å", "move_over_0.5_Å": "4 O and 1 Zn", "bonds_broken": "1 In–O and 1 Zn–O", "bonds_made": "3 In–O"}, "atoms_within_3.5_Å_xyz": "O -0.55 1.32 -1.44; Zn -1.37 -0.43 -1.52; H -0.06 1.33 1.62; H 0.06 -1.33 -1.62; In -1.46 1.93 0.30; Zn -1.62 -1.28 1.36; O 0.09 -1.91 1.58; O -2.48 -0.01 0.22; O 2.40 1.40 -0.23; In 1.77 1.51 1.84; O 2.48 -0.41 1.86; In 1.16 2.43 -1.75; Ga 1.16 -2.97 0.52; O 2.17 -2.33 -0.84; In 3.38 -0.64 0.02", "H's_wavenumbers_cm⁻¹": [1719, 1458, 924, 826, 648, 528], "formation_energy_eV": {"r²SCAN": 4.33, "HSE06": 4.36, "DD-PBE0": 4.38, "HISS": 4.82, "HSE06, relaxed": 4.34}, "a_lower_form_one_hop_away": {"hop": "from two H on metals to H₂", "barrier_in_r²SCAN_eV": 1.03, "formation_energy_eV": {"r²SCAN": 3.9, "HSE06": 3.72, "DD-PBE0": 3.73, "HISS": 3.96, "HSE06, relaxed": 3.72}}, "formation_energy_at_the_chosen_site,_before_it_settles_eV": {"r²SCAN": 4.49, "HSE06": 4.41, "DD-PBE0": 4.42, "HISS": 4.67, "HSE06, relaxed": 4.4}, "to_add_for_a_free_energy_eV": {"for its O, against 0.2 bar of O₂": {"100 °C": -0.4}, "for its H, against 0.05 bar of H₂": {"100 °C": 0.61}, "note": "Those two gases can't be in equilibrium together. In H₂, water sets a far lower potential for O, which wasn't calculated."}}], "level_(+2/0)_from_the_conduction_edge_eV": {"r²SCAN": 1.21, "HSE06": 1.17, "DD-PBE0": 0.84, "HISS": 0.94, "HSE06, relaxed": 1.12}, "that_level_with_the_lower_forms_one_hop_away_eV": {"r²SCAN": 0.99, "HSE06": 0.85, "DD-PBE0": 0.51, "HISS": 0.51, "HSE06, relaxed": 0.81}, "stable_charge_at_the_conduction_edge,_before_any_hop": {"r²SCAN": "+2", "HSE06": "+2", "DD-PBE0": "+2", "HISS": "+2", "HSE06, relaxed": "+2"}, "those_methods_agree_on_it": true, "formation_energy_of_this_site's_vacancy_with_no_H,_before_any_settling_elsewhere,_by_charge_eV": {"+2": {"r²SCAN": 2.99, "HSE06": 3.0, "DD-PBE0": 3.69, "HISS": 3.83, "HSE06, relaxed": 3.06}, "0": {"r²SCAN": 3.21, "HSE06": 2.77, "DD-PBE0": 2.78, "HISS": 2.94, "HSE06, relaxed": 2.78}}, "energy_of_filling_it_from_H₂,_for_each_H,_with_electrons_at_the_conduction_edge_eV": {"from charge 0 to 0": {"r²SCAN": 0.64, "HSE06": 0.82, "DD-PBE0": 0.82, "HISS": 0.86, "HSE06, relaxed": 0.81}, "from charge +2 to 0": {"r²SCAN": 0.75, "HSE06": 0.71, "DD-PBE0": 0.36, "HISS": 0.42, "HSE06, relaxed": 0.67}}, "notes": ["Adding this defect and undoing it lowered the cell by 0.40 eV in r²SCAN, so the search began again from the lower cell, in which the chosen O may have moved, and all values are counted from that.", "At charge 0, it settled outside the places or the bonding that were searched, and the values are for where it went.", "At charge 0, the film doesn't go back once the defect is undone, but in r²SCAN stays 0.07 eV over where it began."], "note_on_the_runs": "A run of rough relaxations has up to four, with the time of all and the steps of the longest.", "run_times": ["rough r²SCAN relaxations of a search, in our DFT code, 57 runs (168 to 169 atoms): 53 to 752 s each on 8 vCPUs (AMD EPYC, Intel Xeon).", "relaxations with a learned potential, and not DFT, 4 runs (169 atoms): 8 to 11 s each on one shared H100.", "r²SCAN relaxation and single point, in our DFT code, 7 runs (168 to 169 atoms): 171 to 300 s each on 8 vCPUs (AMD EPYC, AMD EPYC 9755, Intel Xeon).", "single points in HSE06, DD-PBE0, HISS, with the search for lower states, in our DFT code, 4 runs (168 to 169 atoms): 37 to 93 s each on one H200.", "HSE06 relaxation and single point, in our DFT code, 4 runs (168 to 169 atoms): 21 to 41 s each on one H200.", "r²SCAN force constants by finite differences, in our DFT code, 3 runs (168 to 169 atoms): 226 to 820 s each on 8 vCPUs (AMD EPYC, Intel Xeon).", "single points in HSE06, DD-PBE0, HISS, with the search for lower states, in our DFT code (169 atoms): 40 s on one H100.", "HSE06 relaxation and single point, in our DFT code (169 atoms): 23 s on one H100.", "rough r²SCAN relaxations of a search, in our DFT code, 7 runs (168 atoms): 165 to 3,113 s each on 4 vCPUs (AMD EPYC, Intel Xeon).", "the molecule O₂ in each method, in our DFT code (2 atoms): 46 s on one H200.", "the molecule H₂ in each method, in our DFT code (2 atoms): 46 s on one H200.", "single points in r²SCAN, HSE06, DD-PBE0, HISS, with the search for lower states, in our DFT code (168 atoms): 129 s on one H200.", "single points in HSE06, with the search for lower states, in our DFT code (168 atoms): 38 s on one H200."]}